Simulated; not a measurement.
{"formula": "KZnTiSe3", "space_group": "P2_1/m", "property": "magnetic ground state among collinear orders", "method": {"name": "r²SCAN+rVV10", "program": "dft", "known_error": "On metals with no moment on V to Ni or in an f shell in our tests, it told rightly whether a magnet has a net moment or is an antiferromagnet in 4 of 7, gave moments to 7 of 18 that have no magnetic order, and made weak magnets' moments several times too large. Its competing phases and elements may have used any of our builds. Put on one zero, their energies agreed within 0.13 meV per atom in nine of ten, but about one magnetic run in fifty ended in another state."}, "notes": ["The moments are spins alone, and a site's is that within a sphere whose radius is about 0.4 of its atom's shortest bond.", "A label such as Se2 counts that element's sites, in the structure's order.", "The polarisation is averaged over about 0.1 eV.", "r²SCAN+rVV10 can give a metal moments that are too large, or that the real one lacks, and can choose the wrong order."], "caution": "Some of these results are doubtful; see the notes after them.", "structure": {"cell": {"a": 8.623, "b": 3.842, "c": 9.455, "beta": 110.08}, "sites": [["K", "2e", 0.2015, 0.25, 0.2425], ["Zn", "2e", 0.0864, 0.25, 0.6093], ["Ti", "2e", 0.6471, 0.25, 0.12], ["Se", "2e", 0.1351, 0.25, 0.8739], ["Se", "2e", 0.534, 0.25, 0.8369], ["Se", "2e", 0.7775, 0.25, 0.4575]], "relaxed_in": "r²SCAN+rVV10", "starting_structure": "a calculated one from the Alexandria database"}, "values": {"magnetic_order": "ferromagnetic", "kind_of_order_is_decided_in_this_method": false, "net_moment_μB_per_formula_unit": 1.0, "magnetisation_T": 0.079, "site_moments_μB": {"Ti": 0.82, "Se2": -0.05}, "spin_polarisation_at_fermi_level_percent": 100, "whole_band_gap_of_the_insulating_spin_eV": 1.44, "list_of_orders": [{"order": "spins opposed in none of the Ti–Ti pairs at 3.36 Å, all at 7.44 Å and all at 7.90 Å", "energy_meV_per_magnetic_atom": -0.4}, {"order": "spins opposed in none of the Ti–Ti pairs at 3.36 Å, none at 7.44 Å and all at 7.90 Å", "energy_meV_per_magnetic_atom": -0.2}, {"order": "parallel spins", "energy_meV_per_magnetic_atom": 0}, {"order": "spins opposed in none of the Ti–Ti pairs at 3.36 Å, all at 7.44 Å and none at 7.90 Å", "energy_meV_per_magnetic_atom": 0.3}, {"order": "spins opposed in all of the Ti–Ti pairs at 3.36 Å, all at 7.44 Å and all at 7.90 Å (0.6 μB on Ti)", "energy_meV_per_magnetic_atom": 142}]}, "ground_state": {"method": "r²SCAN+rVV10", "program": "dft", "energy_above_hull_meV_per_atom": 24}, "notes_on_the_results": {"notes": ["By their coarse meshes of k-points, the list's energies can be several meV off.", "The magnetic order is undecided, since the lowest states are too close to rank with confidence. One of them has opposed spins and no net moment, and the values are for another.", "No state is clearly lower than this one, of those found from 11 collinear starts. The list's distances and energies, per Ti, are from rougher runs with fewer k-points, on the structure relaxed from parallel spins. With the full k-points, and relaxed only where that promised a gain, the best other state lies 0.3 meV per Ti lower. That is so slight that parallel spins are shown by convention. The list leaves out further states, from +49 up.", "It is a half-metal, with its gap in the minority spin.", "The ground state's bands, in r²SCAN+rVV10, touch or overlap only slightly, and that functional can close a real gap."]}}